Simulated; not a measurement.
{"material": "amorphous SiO₂/largely crystalline HfO₂ with an oxide layer of 75% La and 25% Nb", "family": "dipole layers between amorphous silica and largely crystalline hafnia", "design": {"dopant": "Nb", "codopant": "La", "share": 75}, "added_cations_1e14_per_cm2": {"La": 5.44, "Nb": 1.81}, "method": "Learned potentials made this structure. NEP89 quenched the two films, and PET-MAD relaxed them, and then, with every mass set to 25 u, melted the middle of the stack at 5000 K, held it at 3200 K for 4.5 ps, cooled it to 1400 K in 9 ps and then to 100 K, and relaxed it. r²SCAN at 500 eV (PAW, Γ point, dipole correction) then relaxed it for up to 12 steps, towards 0.12 eV/Å. Atoms tagged 0 stayed where the potentials put them, and those tagged 2 moved as one body. The undoped stacks' and crystalline oxides' values were calculated beforehand in the DFT code, with the same PAW files. A threshold shift is the vacuum step of a blank, which is the same stack with a layer of HfO₂, less this stack's.", "check_against_measurements": "This method missed its check: for six elements, differences between mean shifts were 0.32 V off, where 0.25 was allowed and predicting no change gives 0.44. That supports a large change's direction, and not its size. The other quantities are unchecked. No measured shift was compared for Nb.", "limits": "There is no silicon channel, gate metal or fixed charge, and the layer was put at the interface by hand. The potentials have no explicit long-range electrostatics. PET-MAD's energies favour large dipoles more than r²SCAN's do, so it probably exaggerates differences between layers. The slab's free faces can set its gap. The melt's height is fixed by an assumed volume for each oxide, which the added thickness mostly repeats.", "note": "This is one small glass. Its step scatters from glass to glass by 0.6 to 1.2 V, depending on the layer, so only the mean of many is a prediction. A state's shares are as the DFT code divides it among the atoms, and another division would give other shares.", "zero_of_the_shifts": "The blank only adds HfO₂ to HfO₂, which should shift nothing, yet its vacuum step lies 0.26 ± 0.05 V from that of the stack with no layer, for an unknown cause. So the zero of these shifts is unsure by about that much, and those from the blank were mostly more negative than the measured ones.", "threshold_shift_of_all_cells_V": {"mean": -0.548, "standard_error": 0.065, "cells": 128, "mean_from_the_stack_with_no_layer": -0.283}, "r2SCAN": {"vacuum_step_hafnia_less_silica_eV": -1.756, "slab_gap_eV": 3.548, "highest_filled_state_shares": {"Si": 0.01, "O": 0.94, "Hf": 0.01, "Nb": 0.02, "La": 0.01}, "lowest_empty_state_shares": {"Si": 0.0, "O": 0.32, "Hf": 0.07, "Nb": 0.61, "La": 0.01}, "threshold_shift_V": -0.548, "largest_force_left_eV_per_angstrom": 0.058, "dopants": {"La": {"effective_coordination_number": 5.53, "oxygen_bond_angstrom": 2.441, "share_of_its_oxygens_on_Si": 0.63, "share_of_its_oxygens_on_Hf": 0.48}, "Nb": {"effective_coordination_number": 4.91, "oxygen_bond_angstrom": 1.946, "share_of_its_oxygens_on_Si": 0.17, "share_of_its_oxygens_on_Hf": 0.75}}, "Si_O_Si_bridges": 39, "oxygens_on_one_Si": 18, "O_O_bonds": 0}, "structure_from_the_learned_potentials": {"cell_angstrom": [10.5, 10.5, 30.0], "elements": "Si O Si Si Si O O Si O O Si O O O O O Si O Si O O O O Si O Si Si O O O O Si O O O Si Si Si O O O Si Si Si Si O Si O O O O O O Si O O Si O O O O O O O O O Si O O Si O O Hf Hf O O O O Hf O Hf O O O O O O O Hf O O O O Hf Hf O O O Hf Hf O O Hf Hf O O O Hf O O O O O O O Hf Hf O Hf O O O O O O O O Hf O Hf O Hf Hf O O Hf O Hf O Hf O Hf Hf O Nb O O O La O O O O O La La O O La Nb La O O O O La", "tags": "0001010000011000011101010110001101000011101101101010110000110100111010112122212111221112112122221221222122112211222122111122111212112112212211111111111111111111111111", "positions_angstrom": [[4.517, 4.554, 6.371], [3.075, 4.313, 7.064], [4.161, 9.939, 6.388], [6.484, 8.83, 12.354], [8.043, 7.101, 6.454], [4.103, 0.494, 10.434], [4.951, 3.144, 5.715], [3.866, 0.668, 8.869], [1.1, 3.578, 8.731], [8.564, 9.489, 8.82], [5.426, 1.963, 6.732], [9.698, 7.058, 12.808], [9.93, 9.743, 11.145], [9.339, 2.092, 8.459], [1.422, 2.11, 6.624], [8.844, 5.83, 5.857], [1.598, 0.598, 7.204], [1.722, 2.657, 18.787], [0.415, 7.64, 13.715], [5.922, 10.376, 12.468], [9.036, 8.365, 6.516], [5.018, 5.112, 12.224], [6.899, 2.22, 7.297], [8.812, 3.726, 11.862], [2.257, 0.732, 8.683], [4.879, 6.37, 11.199], [8.85, 8.892, 10.282], [7.51, 6.721, 7.951], [4.508, 1.939, 8.086], [8.569, 0.456, 6.562], [9.069, 0.717, 13.171], [9.666, 6.353, 11.356], [5.689, 4.797, 7.478], [5.437, 8.142, 15.727], [2.621, 10.382, 6.169], [6.006, 6.187, 8.25], [9.541, 4.578, 6.573], [8.461, 1.982, 7.078], [3.273, 6.477, 10.866], [5.716, 6.132, 9.848], [9.454, 7.397, 10.153], [9.264, 9.726, 7.352], [4.064, 4.437, 13.391], [3.912, 8.752, 15.835], [1.624, 3.633, 7.178], [1.804, 7.431, 12.782], [7.639, 3.082, 16.003], [5.227, 0.574, 5.917], [5.201, 7.845, 11.895], [0.638, 4.596, 6.314], [0.258, 9.239, 13.706], [5.017, 7.252, 7.529], [3.874, 9.896, 17.046], [2.048, 6.107, 11.852], [9.304, 4.631, 8.206], [4.519, 5.859, 5.38], [5.155, 7.275, 5.903], [0.322, 10.137, 7.397], [7.463, 8.797, 11.076], [2.482, 4.841, 12.808], [6.736, 7.377, 5.519], [3.496, 9.52, 14.48], [4.384, 8.617, 5.482], [4.37, 9.854, 8.028], [8.483, 5.264, 11.379], [9.85, 3.26, 10.666], [10.308, 10.351, 12.602], [8.979, 3.137, 6.056], [0.669, 5.72, 11.118], [10.008, 3.449, 9.091], [3.181, 7.422, 16.423], [1.193, 0.703, 12.421], [3.71, 2.946, 23.1], [1.908, 1.583, 20.51], [8.954, 1.535, 22.614], [3.713, 1.574, 24.574], [1.963, 4.064, 22.798], [3.717, 7.963, 20.852], [0.212, 2.95, 23.095], [7.187, 2.409, 20.513], [3.84, 9.175, 18.95], [2.041, 5.264, 18.846], [5.459, 1.536, 22.614], [3.708, 6.834, 24.545], [2.422, 10.359, 19.691], [0.228, 4.266, 17.138], [7.238, 7.526, 20.689], [1.966, 9.321, 22.786], [0.215, 2.131, 17.043], [6.71, 0.285, 14.959], [7.211, 4.395, 24.618], [0.224, 2.821, 20.981], [3.708, 4.392, 24.62], [0.214, 8.204, 23.066], [5.459, 5.542, 24.184], [8.959, 4.061, 22.803], [0.33, 8.055, 20.949], [3.717, 9.63, 24.604], [8.964, 0.28, 24.192], [2.024, 6.64, 20.46], [5.459, 4.062, 22.808], [0.213, 4.394, 24.613], [7.214, 8.201, 23.07], [6.384, 1.355, 18.936], [0.21, 6.834, 24.538], [5.456, 6.789, 22.592], [9.1, 5.508, 18.983], [9.012, 1.558, 20.479], [5.468, 9.319, 22.789], [1.963, 6.794, 22.588], [1.84, 8.057, 18.856], [6.859, 10.121, 17.398], [7.208, 1.576, 24.575], [0.215, 9.632, 24.604], [0.213, 1.575, 24.565], [9.236, 6.826, 20.46], [3.715, 8.202, 23.068], [7.208, 6.834, 24.546], [7.141, 8.819, 18.872], [3.864, 2.845, 13.611], [5.491, 10.074, 19.594], [0.325, 5.529, 20.804], [8.955, 6.79, 22.588], [7.218, 9.631, 24.609], [5.229, 7.621, 18.774], [4.545, 2.007, 18.585], [0.141, 0.226, 20.542], [1.962, 5.542, 24.176], [0.348, 0.103, 17.762], [7.208, 2.948, 23.101], [9.1, 2.34, 15.91], [3.757, 3.879, 19.207], [8.961, 5.542, 24.179], [3.619, 5.396, 20.78], [5.511, 4.976, 19.167], [5.466, 0.28, 24.193], [1.967, 1.538, 22.612], [7.181, 1.348, 13.287], [8.963, 9.319, 22.787], [1.966, 0.28, 24.19], [3.484, 2.733, 20.927], [0.209, 4.195, 19.238], [5.277, 6.496, 20.472], [9.527, 2.504, 18.759], [0.48, 9.434, 19.18], [9.341, 8.285, 18.926], [7.515, 2.79, 11.92], [8.037, 0.048, 19.65], [9.264, 6.424, 16.712], [3.906, 4.076, 17.14], [7.328, 7.463, 17.331], [6.726, 2.805, 14.662], [8.923, 8.646, 15.719], [6.728, 2.425, 17.208], [5.593, 5.91, 16.8], [4.386, 1.984, 16.117], [7.131, 8.383, 13.728], [1.733, 2.32, 15.719], [2.187, 5.397, 16.241], [7.187, 9.122, 15.649], [1.176, 2.732, 13.5], [7.673, 4.712, 16.218], [4.237, 5.211, 14.778], [9.715, 3.731, 13.194], [0.55, 6.788, 15.059], [3.36, 9.945, 12.238]]}, "structure_after_r2SCAN": {"cell_angstrom": [10.5, 10.5, 30.0], "elements": "Si O Si Si Si O O Si O O Si O O O O O Si O Si O O O O Si O Si Si O O O O Si O O O Si Si Si O O O Si Si Si Si O Si O O O O O O Si O O Si O O O O O O O O O Si O O Si O O Hf Hf O O O O Hf O Hf O O O O O O O Hf O O O O Hf Hf O O O Hf Hf O O Hf Hf O O O Hf O O O O O O O Hf Hf O Hf O O O O O O O O Hf O Hf O Hf Hf O O Hf O Hf O Hf O Hf Hf O Nb O O O La O O O O O La La O O La Nb La O O O O La", "tags": "0001010000011000011101010110001101000011101101101010110000110100111010112122212111221112112122221221222122112211222122111122111212112112212211111111111111111111111111", "positions_angstrom": [[4.517, 4.554, 6.371], [3.075, 4.313, 7.064], [4.161, 9.939, 6.388], [6.621, 8.991, 12.383], [8.043, 7.101, 6.454], [4.134, 0.544, 10.428], [4.951, 3.144, 5.715], [3.866, 0.668, 8.869], [1.1, 3.578, 8.731], [8.564, 9.489, 8.82], [5.426, 1.963, 6.732], [9.778, 7.228, 12.742], [10.019, 9.972, 11.063], [9.339, 2.092, 8.459], [1.422, 2.11, 6.624], [8.844, 5.83, 5.857], [1.598, 0.598, 7.204], [1.743, 3.08, 18.761], [0.447, 7.889, 13.646], [6.064, 10.536, 12.413], [9.036, 8.365, 6.516], [5.126, 5.285, 12.25], [6.899, 2.22, 7.297], [8.858, 3.923, 11.821], [2.257, 0.732, 8.683], [4.991, 6.531, 11.218], [8.975, 9.005, 10.286], [7.51, 6.721, 7.951], [4.508, 1.939, 8.086], [8.569, 0.456, 6.562], [9.155, 1.001, 13.061], [9.807, 6.497, 11.301], [5.689, 4.797, 7.478], [5.47, 8.55, 15.735], [2.621, 10.382, 6.169], [6.006, 6.187, 8.25], [9.541, 4.578, 6.573], [8.461, 1.982, 7.078], [3.384, 6.689, 10.897], [5.763, 6.204, 9.852], [9.695, 7.567, 10.11], [9.264, 9.726, 7.352], [4.176, 4.707, 13.454], [3.94, 9.121, 15.852], [1.624, 3.633, 7.178], [1.858, 7.692, 12.731], [7.643, 3.444, 15.919], [5.227, 0.574, 5.917], [5.344, 7.991, 11.918], [0.638, 4.596, 6.314], [0.254, 9.475, 13.632], [5.017, 7.252, 7.529], [3.887, 10.277, 17.049], [2.154, 6.328, 11.871], [9.304, 4.631, 8.206], [4.519, 5.859, 5.38], [5.155, 7.275, 5.903], [0.322, 10.137, 7.397], [7.644, 8.826, 11.153], [2.588, 5.13, 12.906], [6.736, 7.377, 5.519], [3.513, 9.883, 14.496], [4.384, 8.617, 5.482], [4.37, 9.854, 8.028], [8.601, 5.443, 11.259], [9.889, 3.328, 10.675], [10.381, 10.601, 12.515], [8.979, 3.137, 6.056], [0.812, 5.839, 11.137], [10.008, 3.449, 9.091], [3.219, 7.768, 16.394], [1.293, 0.909, 12.379], [3.748, 3.405, 23.077], [1.938, 2.031, 20.487], [8.991, 1.994, 22.591], [3.75, 2.033, 24.551], [2.001, 4.523, 22.774], [3.759, 8.417, 20.834], [0.249, 3.408, 23.072], [7.229, 2.863, 20.485], [3.89, 9.623, 18.98], [2.073, 5.691, 18.841], [5.496, 1.994, 22.591], [3.746, 7.292, 24.522], [2.466, 10.804, 19.695], [0.252, 4.698, 17.127], [7.276, 7.975, 20.68], [2.003, 9.78, 22.763], [0.233, 2.562, 17.024], [6.804, 0.601, 14.914], [7.248, 4.853, 24.595], [0.257, 3.28, 20.961], [3.745, 4.85, 24.597], [0.252, 8.663, 23.043], [5.496, 6.001, 24.161], [8.997, 4.52, 22.78], [0.375, 8.509, 20.931], [3.754, 10.089, 24.581], [9.001, 0.738, 24.169], [2.06, 7.08, 20.437], [5.496, 4.521, 22.785], [0.25, 4.853, 24.59], [7.251, 8.659, 23.047], [6.432, 1.796, 18.907], [0.248, 7.293, 24.515], [5.494, 7.248, 22.569], [9.148, 5.96, 18.97], [9.047, 2.002, 20.458], [5.506, 9.777, 22.766], [2.001, 7.252, 22.565], [1.881, 8.505, 18.842], [6.911, 10.532, 17.371], [7.246, 2.035, 24.552], [0.253, 10.09, 24.581], [0.25, 2.034, 24.542], [9.28, 7.285, 20.437], [3.752, 8.66, 23.044], [7.246, 7.293, 24.523], [7.188, 9.256, 18.849], [3.945, 3.129, 13.707], [5.553, 10.518, 19.578], [0.361, 5.983, 20.797], [8.992, 7.249, 22.566], [7.255, 10.09, 24.586], [5.271, 8.062, 18.759], [4.585, 2.431, 18.608], [0.18, 0.68, 20.515], [2.0, 6.001, 24.154], [0.406, 0.536, 17.732], [7.246, 3.407, 23.078], [9.116, 2.721, 15.909], [3.8, 4.318, 19.201], [8.998, 6.001, 24.156], [3.66, 5.856, 20.768], [5.547, 5.415, 19.157], [5.503, 0.739, 24.17], [2.004, 1.996, 22.589], [7.249, 1.586, 13.219], [9.001, 9.778, 22.764], [2.004, 0.739, 24.167], [3.505, 3.191, 20.913], [0.245, 4.641, 19.232], [5.32, 6.945, 20.452], [9.557, 2.947, 18.742], [0.525, 9.878, 19.155], [9.376, 8.744, 18.925], [7.53, 3.04, 11.869], [8.083, 0.503, 19.616], [9.27, 6.756, 16.65], [3.937, 4.463, 17.146], [7.377, 7.885, 17.311], [6.807, 3.105, 14.558], [9.015, 9.024, 15.742], [6.713, 2.824, 17.134], [5.62, 6.318, 16.791], [4.4, 2.351, 16.11], [7.225, 8.597, 13.796], [1.733, 2.78, 15.674], [2.225, 5.711, 16.183], [7.267, 9.465, 15.662], [1.231, 2.983, 13.398], [7.672, 5.075, 16.138], [4.369, 5.539, 14.796], [9.758, 3.986, 13.155], [0.583, 7.08, 15.012], [3.415, 10.002, 12.237]]}, "run_times": ["melt and quench of 2 cells with the learned potential PET-MAD, 64 runs (166 atoms): 2,450 to 6,468 s each on 4 vCPUs (AMD EPYC, Intel Xeon).", "r²SCAN relaxation, 128 runs (166 atoms): 124 to 1,191 s each on 16 vCPUs (AMD EPYC, Intel Xeon).", "HSE06 single point, 4 runs (166 atoms): 526 to 824 s each on 16 vCPUs (AMD EPYC, Intel Xeon)."]}